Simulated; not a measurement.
{"formula": "TaNbCrFe", "space_group": "F-43m", "property": "optical response and colour of a metal", "method": {"name": "r²SCAN", "program": "dft", "known_error": "In our tests on 21 metals, its reflectance near 633 nm missed the measured one by 4 percentage points in the median, but by 19 to 28 in copper, TiN and AuAl₂, and in an earlier test by 38 in VN."}, "notes": ["The spectrum is that of independent particles, without local fields or spin–orbit coupling. The free electrons' damping isn't calculated, but taken as 0.1 eV. The transitions between bands are smeared by 0.1 eV, and their lifetimes, which would smooth peaks and dips, are left out.", "A reflectance is a flat surface's at normal incidence, and the colour is that of its mirror reflection in daylight. They and ε are means over polarisations. The film is free-standing and has that mean ε, and the sunlight is AM1.5G. The sphere is far smaller than the wavelength, and a value for a range is a mean over photon energy.", "These are the figures of the magnetic order that is given, and can change much with that order. The plasma energy and colour can be far off if the moments are false. Its magnetic order, with its orbitals, has less symmetry than the structure, and so adds to any difference between polarisations. Domains, or warmth, would average that part out.", "The lowest plasmon is taken as the first energy at which ε₁ rises through zero with an ε₂ under 2, or under 5 if that zero is sharp. The strongest peak of energy loss can lie far higher. Over 8 eV ε₁ often grazes zero, so the plasmon can be many eV wide, and another zero could have counted. Its energy hasn't been tested against measurement.", "The remaining notes are on the crystal's structure and ground state.", "r²SCAN puts the magnetic metals Cr, Fe and Co too low in energy beside many of their compounds, so one that has been made can seem unstable, most of all where that element is among its competing phases.", "r²SCAN can give a metal moments that are too large, or that the real one lacks, and can choose the wrong order."], "values": {"unscreened_plasma_energy_of_free_electrons_eV": 3.58, "lowest_plasmon_eV": 11.32, "interband_onset_eV": null, "reflectance_percent": {"450 nm": 59, "550 nm": 64, "633 nm": 63, "650 nm": 62}, "permittivity_at_633_nm": {"ε1": 9.6, "ε2": 43}, "interband_ε2": {"0.5 eV": 63, "0.75 eV": 60, "1 eV": 53, "1.25 eV": 37, "1.5 eV": 37, "2 eV": 44, "3 eV": 23, "5 eV": 17}, "colour_CIELAB": {"L*": 84, "a*": -1, "b*": 4, "C*": 4}, "sunlight_absorbed_by_an_opaque_piece_percent": 38, "daylight_through_a_10_nm_film_percent": 11, "absorption_of_a_small_sphere_in_water_um2_per_um3": {"400 to 700 nm": 8.6, "700 to 1350 nm": 3.1}, "mean_interband_ε2_from_800_to_2500_nm": 49}, "structure": {"cell": {"a": 6.127}, "sites": [["Ta", "4a", 0, 0, 0], ["Nb", "4b", 0.5, 0.5, 0.5], ["Cr", "4c", 0.25, 0.25, 0.25], ["Fe", "4d", 0.75, 0.75, 0.75]], "relaxed_in": "r²SCAN", "starting_structure": "a calculated one from the Alexandria database"}, "ground_state": {"method": "r²SCAN", "program": "dft", "energy_above_hull_meV_per_atom": 110, "magnetic_order": "antiferromagnetic"}, "notes_on_the_results": {"notes": ["The mean ε₁ first rises through zero at 0.48 eV, but with an ε₂ of 75 that is too damped to count as a plasmon. The lowest zero that is sharp, or has little loss, is the plasmon at 11.32 eV.", "The mean ε₂ of the transitions between bands is already over 1 at 0.3 eV, the lowest energy that is looked at, so no onset is given. A clear window, in which it stays under 1 just above the plasmon, is looked for only where the plasmon lies under 5 eV.", "The absorption of a small sphere of it in water has no strong, clear peak between 0.5 and 5 eV, but rises to 32 μm² per μm³ by 5 eV. The sphere's plasmon needs ε₁ near −3.5 and a small ε₂."]}, "run_times": {"this_property": ["r²SCAN single point with independent-particle optics (8 atoms, 768 k-points, 384-point k-mesh for the optics, 133 bands, k·p interpolation between the k-points, spin-polarised): 3.9 min on 4 vCPUs (AMD EPYC)."]}}